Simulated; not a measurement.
{"formula": "CuTe", "space_group": "Pmmn", "property": "a calculation that gave no result", "of": {"calculation": "the vibrations' shifts with pressure"}, "method": {"name": "the vibrations' shifts with pressure, for the crystal as relaxed in r²SCAN+rVV10", "program": "dft"}, "caution": "Some of these results are doubtful; see the notes after them.", "structure": {"origin_choice": 2, "cell": {"a": 3.239, "b": 3.97, "c": 7.064}, "sites": [["Cu", "2a", 0.25, 0.25, 0.0349], ["Te", "2b", 0.25, 0.75, 0.2694]], "relaxed_in": "r²SCAN+rVV10", "starting_structure": "a measured one from the Crystallography Open Database"}, "ground_state": {"method": "r²SCAN+rVV10", "program": "dft", "energy_above_hull_meV_per_atom": 0, "magnetic_order": "none"}, "notes_on_the_results": {"notes": ["No shifts with pressure are given, since the cell's shape doesn't follow smoothly."]}, "run_times": {"this_calculation": ["r²SCAN+rVV10 relaxation in a fixed cell, 8 runs (4 atoms, 2,310 k-points): from 10 s (1 step) to 22 s (4 steps) on 16 vCPUs (AMD EPYC), summing to 2.0 min."]}}